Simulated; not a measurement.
{"material": "AlN with Sc on 25% of the cation sites, as a (0001) film at +3% biaxial strain", "series": ["AlN with n Sc on cation sites, in a cell of 48 formula units, as a film at +3% strain: the number n changes", "AlN with 12 Sc on cation sites, in a cell of 48 formula units, as a film: the strain changes"], "method": "Plane-wave PAW DFT in our DFT code, with static nuclei, in a neutral periodic cell of 48 formula units, Al36Sc12N48. Structures were searched with the learned potential PET-MAD, which also proposed the steps, and relaxed on r²SCAN+rVV10's forces at the k-point (¼, ¼, ¼). Values in r²SCAN, PBEsol and LDA are each relaxed again in that functional, on its own lattice, and HSE06's are single points on the r²SCAN+rVV10 structures. Energies, gaps and charges are taken on four k-points that include Γ, after a search for lower electronic states, which also tries spin in the main method, and in the others if the gap is narrow. A gap is between the last filled and the first empty level there, a defect's included. The smooth cutoff is centred at 570 eV, or 510 eV in HSE06. The film is a bulk cell with no surfaces, whose plane is held at this strain from the same composition's stress-free wurtzite phase (positive is tensile). Its height is free. The cations are in one fixed quasi-random arrangement. Coordinations are Hoppe's effective ones, with their weighted bond lengths. The layered structure is the wurtzite's own cell, relaxed with each column's mean buckling held at zero, so it needn't be a minimum. Two cells' levels are lined up by the mean electrostatic potential at their N atoms. There is no vibrational, surface or interface energy.", "known_errors": ["The checks against measurements give mean differences, for r²SCAN+rVV10 unless another method is named. Our marks were set beforehand. A value's is in brackets, and changes between compositions or stresses have to be within 50% of their size, with 80% going the right way.", "The lattice constant a, against AlScN and GaScN films: 0.8% off on 13 values (mark 1%); the changes are 31% off; 9 of 9 go the right way. This met our marks.", "The ratio c/a, against AlScN, AlBN, GaScN and ZnMgO films: 0.9% off on 20 values (mark 1.5%); the changes are 33% off; 12 of 12 go the right way. This met our marks.", "The HSE06 gap, against AlScN, AlBN, AlYN and ZnMgO films: 12% off on 13 values (mark 10%); the changes are 39% off; 7 of 8 go the right way. This missed our marks.", "The dopant's share past which rock salt is lower than wurtzite, against where it first appears in films: 33% off on 4 values (mark 25%). This missed our marks. It's 49% against 35 to 40% in AlScN, 37% against 58% in ZnMgO, and 19% against 30% in AlCrN.", "Other dopants weren't checked, nor the effects of vacancies or strain.", "VASP's r²SCAN+rVV10 differs by 1% on 7 energies (of 339 meV per formula unit on average).", "In undoped crystals, on 33 energies (of 350 meV per formula unit on average), the differences from the RPA are 3% for r²SCAN+rVV10, 5% for r²SCAN, 9% for PBEsol, 6% for LDA and 4% for HSE06.", "A doped cell's stress-free phases are searched twice, the second time harder. So a lower form may remain.", "Another quasi-random arrangement of the dopants changed 36 energies between phases by 5% on average, and 27 meV per formula unit at most."], "energy_over_the_wurtzite_phase_meV_per_formula_unit": {"layered hexagonal (held flat)": {"r²SCAN+rVV10": 101.2, "r²SCAN": 111.4, "PBEsol": 68.4, "LDA": 60.3, "HSE06": 101.3, "methods_agree_on_the_sign": "yes"}}, "lowest_of_these": {"r²SCAN+rVV10": "wurtzite", "r²SCAN": "wurtzite", "PBEsol": "wurtzite", "LDA": "wurtzite", "HSE06": "wurtzite"}, "changes": {"from": "AlN with Sc on 25% of the cation sites, as a (0001) film at 0% biaxial strain", "the layered hexagonal (held flat) phase's energy over the wurtzite phase's, in meV per formula unit": {"r²SCAN+rVV10": -181.0, "r²SCAN": -180.1, "PBEsol": -171.8, "LDA": -176.2, "HSE06": -178.7, "methods_agree_on_the_sign": "yes"}, "the wurtzite phase's gap, in eV": {"r²SCAN+rVV10": -0.67, "r²SCAN": -0.66, "PBEsol": -0.7, "LDA": -0.74, "HSE06": -0.67, "methods_agree_on_the_sign": "yes"}, "the wurtzite phase's last filled and first empty levels, in eV": {"HSE06": [0.5, -0.17]}}, "phases": {"wurtzite": {"search": "PET-MAD relaxed 17 starts, of which 17 kept this phase, and r²SCAN+rVV10 refined 1.", "r²SCAN+rVV10": {"a_A": 3.317, "c_A": 4.822, "c_over_a": 1.454, "mean_u": 0.4076, "least_and_most_buckling_of_a_column_A": [0.19, 0.52], "volume_per_cation_site_A3": 22.97, "by_element": {"Al": {"coordination": 4.0, "bond_A": 1.923, "bader_charge_e": 2.49}, "Sc": {"coordination": 4.1, "bond_A": 2.108, "bader_charge_e": 1.9}, "N": {"coordination": 3.8, "bond_A": 1.954, "bader_charge_e": -2.34}}, "mean_stress_in_the_plane_GPa": 9.0}, "r²SCAN": {"a_A": 3.32, "c_A": 4.841}, "PBEsol": {"a_A": 3.323, "c_A": 4.79}, "LDA": {"a_A": 3.299, "c_A": 4.735}, "gap_eV": {"r²SCAN+rVV10": 3.26, "r²SCAN": 3.31, "PBEsol": 2.73, "LDA": 2.66, "HSE06": 4.14}}, "layered hexagonal (held flat)": {"r²SCAN+rVV10": {"a_A": 3.317, "c_A": 4.334, "c_over_a": 1.307, "mean_u": 0.5, "least_and_most_buckling_of_a_column_A": [0.0, 0.0], "volume_per_cation_site_A3": 20.65, "by_element": {"Al": {"coordination": 4.2, "bond_A": 1.924, "bader_charge_e": 2.52}, "Sc": {"coordination": 4.7, "bond_A": 2.079, "bader_charge_e": 1.87}, "N": {"coordination": 4.2, "bond_A": 1.956, "bader_charge_e": -2.36}}, "mean_stress_in_the_plane_GPa": -10.4}, "r²SCAN": {"a_A": 3.32, "c_A": 4.346}, "PBEsol": {"a_A": 3.323, "c_A": 4.324}, "LDA": {"a_A": 3.299, "c_A": 4.28}, "gap_eV": {"r²SCAN+rVV10": 2.08, "r²SCAN": 2.1, "PBEsol": 1.67, "LDA": 1.62, "HSE06": 2.91}, "last_filled_and_first_empty_levels'_shifts_from_the_wurtzite_phase_eV": {"HSE06": [0.95, -0.28]}}}, "r²SCAN+rVV10_structure_of_the_wurtzite_phase": {"cell_A": [[9.95, 0.0, 0.0], [0.0, 11.49, 0.0], [0.0, 0.0, 9.644]], "fractional_positions": {"Al": "0.9980 0.0043 0.0031; 0.1604 0.2516 0.0031; 0.9983 0.1629 0.2536; 0.1603 0.4123 0.2497; 0.9932 0.0018 0.5040; 0.1515 0.2541 0.5028; 0.9940 0.1694 0.7537; 0.1569 0.4165 0.7546; 0.0007 0.5008 0.0014; 0.0027 0.6706 0.2560; 0.1551 0.9184 0.2569; 0.9942 0.4982 0.5046; 0.1553 0.7534 0.5087; 0.9894 0.6637 0.7494; 0.1574 0.9209 0.7495; 0.3297 0.1731 0.2627; 0.5044 0.4082 0.2608; 0.5106 0.2471 0.5021; 0.3340 0.4952 0.0087; 0.5026 0.7486 0.9996; 0.5087 0.9207 0.2581; 0.5118 0.7510 0.5055; 0.5045 0.9120 0.7477; 0.8369 0.2471 0.0032; 0.6701 0.1601 0.2575; 0.6750 0.9976 0.5078; 0.8344 0.2503 0.5037; 0.6771 0.1657 0.7495; 0.8382 0.4168 0.7571; 0.6648 0.5008 0.9988; 0.8395 0.7496 0.0037; 0.8376 0.9188 0.2552; 0.6790 0.5024 0.5061; 0.8340 0.7507 0.5026; 0.6779 0.6706 0.7571; 0.8412 0.9143 0.7509", "Sc": "0.1559 0.7514 0.9853; 0.3302 0.0012 0.9992; 0.5021 0.2534 0.9950; 0.3323 0.9936 0.4840; 0.3264 0.1674 0.7311; 0.5050 0.4196 0.7332; 0.3306 0.6731 0.2398; 0.3259 0.4957 0.4813; 0.3334 0.6674 0.7371; 0.6736 0.9954 0.9880; 0.8356 0.4133 0.2383; 0.6696 0.6691 0.2383", "N": "0.9986 0.0029 0.2009; 0.1619 0.2477 0.2024; 0.9956 0.1643 0.4501; 0.1439 0.4105 0.4441; 0.9967 0.0060 0.6996; 0.1443 0.2582 0.6979; 0.9982 0.1684 0.9511; 0.1647 0.4172 0.9544; 0.0132 0.5105 0.1965; 0.1540 0.7606 0.2028; 0.9978 0.6641 0.4547; 0.1455 0.9118 0.4531; 0.9974 0.5003 0.7026; 0.1474 0.7560 0.7109; 0.9829 0.6560 0.9439; 0.1530 0.9277 0.9452; 0.3316 0.0033 0.2299; 0.5016 0.2441 0.2174; 0.3292 0.1827 0.4654; 0.5190 0.4120 0.4632; 0.3324 0.9839 0.7048; 0.5160 0.2409 0.7012; 0.3200 0.1756 0.9488; 0.4993 0.4293 0.9499; 0.3342 0.4830 0.2167; 0.5005 0.7668 0.1960; 0.3320 0.6836 0.4692; 0.5201 0.9113 0.4547; 0.3158 0.4918 0.6952; 0.5198 0.7509 0.7017; 0.3412 0.6587 0.9679; 0.4990 0.9045 0.9428; 0.6705 0.9991 0.2068; 0.8333 0.2344 0.1998; 0.6724 0.1618 0.4558; 0.8341 0.4150 0.4555; 0.6737 0.9982 0.7090; 0.8345 0.2528 0.7009; 0.6811 0.1715 0.9445; 0.8351 0.4143 0.9606; 0.6532 0.4918 0.1950; 0.8489 0.7585 0.2003; 0.6716 0.6649 0.4547; 0.8348 0.9159 0.4534; 0.6874 0.5102 0.7047; 0.8349 0.7528 0.6991; 0.6716 0.6683 0.9606; 0.8513 0.9079 0.9467"}}, "run_times": ["one phase's search with PET-MAD, and its r²SCAN+rVV10 relaxations in our DFT code (96 atoms): 156 s on 4 vCPUs (AMD EPYC).", "one phase's search with PET-MAD, and its r²SCAN+rVV10 relaxations in our DFT code (96 atoms): 131 s on 8 vCPUs (AMD EPYC).", "one phase's r²SCAN+rVV10 relaxations in our DFT code as a clamped film, with starts and steps from PET-MAD (96 atoms): 169 s on 4 vCPUs (AMD EPYC).", "one route's r²SCAN+rVV10 relaxations and elastic bands in our DFT code, with starts and steps from PET-MAD (96 atoms): 485 s on 8 vCPUs (AMD EPYC).", "r²SCAN+rVV10 single points in our DFT code, with a search for lower electronic states and Bader charges (96 atoms): 190 s on 16 vCPUs (AMD EPYC).", "the phases, bands and saddle relaxed again in r²SCAN, in our DFT code, with steps from PET-MAD (96 atoms): 390 s on 8 vCPUs (AMD EPYC).", "r²SCAN single points in our DFT code, with a search for lower electronic states (96 atoms): 99 s on 16 vCPUs (AMD EPYC).", "the phases, bands and saddle relaxed again in PBEsol, in our DFT code, with steps from PET-MAD (96 atoms): 252 s on 8 vCPUs (AMD EPYC).", "PBEsol single points in our DFT code, with a search for lower electronic states (96 atoms): 30 s on 16 vCPUs (AMD EPYC).", "the phases, bands and saddle relaxed again in LDA, in our DFT code, with steps from PET-MAD (96 atoms): 283 s on 8 vCPUs (AMD EPYC).", "LDA single points in our DFT code, with a search for lower electronic states (96 atoms): 28 s on 16 vCPUs (AMD EPYC).", "HSE06 single points in our DFT code, with a search for lower electronic states (96 atoms): 32 s on one H200."]}